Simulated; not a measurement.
{"formula": "Cs3AcU2S9", "space_group": "P-3m1", "property": "relaxed structure and formation energy", "method": {"name": "r²SCAN+rVV10", "program": "dft", "known_error": "On compounds of Pa to Cm in our tests, with or without rVV10, it missed over 50 measured formation enthalpies by 0.07 to 0.08 eV per atom and 147 volumes by 2.2% on average."}, "notes": ["A learned potential took the relaxation's first steps, and DFT finished it. No distortion of lower symmetry was looked for, except any that an order of spins or orbitals brings, so the crystal may be unstable against one.", "The values with spin–orbit coupling rest on a further run, with no atom moved. All the others leave it out. With Pa to Cm we haven't tested the coupling's effect on the formation energy against measurement, and it can differ much between functionals and between programs.", "The hull is built from a list of measured and predicted phases of these elements, in the same method. Most of those were relaxed by a learned potential and then loosely by DFT, which in a few left the potential's cell as it was.", "In our tests the cohesive energies of Th to Cm missed by up to 1 eV per atom.", "A label such as Cs1 counts that element's sites, in the structure's order.", "The formation energy is relative to bcc Cs, fcc Ac, α-U and orthorhombic S₈.", "Our list of phases has no other structure of this formula, so none was compared.", "Actinium and uranium have no stable isotopes, so this crystal is radioactive.", "Its two gaps alone don't show whether spin–orbit coupling has inverted the bands.", "With spin–orbit coupling a gap in r²SCAN+rVV10 is usually too narrow, unless the bands are inverted, so it needn't be nearer the real one than the gap without."], "caution": "Some of these results are doubtful; see the notes after them.", "structure": {"cell": {"a": 7.533, "c": 9.304}, "sites": [["Cs", "1a", 0, 0, 0], ["Cs", "2d", "1/3", "2/3", 0.3351], ["Ac", "1b", 0, 0, 0.5], ["U", "2d", "1/3", "2/3", 0.8434], ["S", "3e", 0.5, 0, 0], ["S", "6i", 0.178, 0.822, 0.6884]], "relaxed_in": "r²SCAN+rVV10", "before_relaxation": {"source": "a calculated one from the Alexandria database", "space_group": "P-3m1", "cell": {"a": 7.603, "c": 9.38}, "sites": [["Cs", "1a", 0, 0, 0], ["Cs", "2d", "1/3", "2/3", 0.3342], ["Ac", "1b", 0, 0, 0.5], ["U", "2d", "1/3", "2/3", 0.8433], ["S", "3e", 0.5, 0, 0], ["S", "6i", 0.1784, 0.8216, 0.6882]]}}, "values": {"formation_energy_eV_per_atom": -1.644, "energy_above_hull_meV_per_atom": 57, "cohesive_energy_eV_per_atom": 4.7, "band_gap_eV": 0.76, "gap_is_direct": true, "least_direct_gap_eV": 0.76, "density_g_per_cm3": 5.05, "volume_Å3_per_atom": 30.48, "magnetic_order": "none", "formation_energy_with_spin_orbit_eV_per_atom": -1.663, "band_gap_with_spin_orbit_eV": 0.47, "least_direct_gap_with_spin_orbit_eV": 0.47, "dimensions_of_bonding": 3, "is_polar": false, "nearest_neighbours_Å": {"U–S": 2.49, "Ac–S": 2.91, "Cs–S": 3.71}, "neighbours": {"Cs1": "12 S (6 at 3.71 and 6 at 3.77 Å) [CsS₁₂ cuboctahedron]", "Cs2": "12 S (6 at 3.78, 3 at 3.80 and 3 at 3.86 Å) [CsS₁₂ cuboctahedron]", "Ac": "6 S at 2.91 Å [AcS₆ octahedron]", "U": "6 S (3 at 2.49 and 3 at 2.62 Å) [US₆ octahedron]", "S1": "2 U at 2.62 Å (180° apart) and 4 Cs (2 at 3.77 and 2 at 3.80 Å)", "S2": "1 U at 2.49 Å, 1 Ac at 2.91 Å and 4 Cs (1 at 3.71, 2 at 3.78 and 1 at 3.86 Å)"}, "lowest_mixture_of_other_formulas": [{"formula": "Cs2US4", "space_group": "I4/mmm", "share_of_atoms": 0.467, "formation_energy_eV_per_atom": -1.529, "structure_is_from": "Alexandria"}, {"formula": "Ac2US5", "space_group": "Pnma", "share_of_atoms": 0.267, "formation_energy_eV_per_atom": -2.349, "structure_is_by_analogy": true}, {"formula": "Cs4U3S10", "space_group": "I4/mmm", "share_of_atoms": 0.189, "formation_energy_eV_per_atom": -1.594, "structure_is_from": "Alexandria"}, {"formula": "Cs2S5", "space_group": "P2_12_12_1", "share_of_atoms": 0.078, "formation_energy_eV_per_atom": -0.779, "structure_is_from": "the Materials Project"}], "energy_above_that_mixture_meV_per_atom": 57}, "notes_on_the_results": {"notes": ["Through its 6 S, Ac shares corners with 6 U. Through its 6 S, U shares corners with 3 Ac and 3 U (U–S–U 180°). That count leaves out Cs.", "No moments survive from a start with parallel spins.", "The band gap is direct, at A.", "At its size, the gap in r²SCAN+rVV10 is typically 20 to 40% too narrow, by our tests, and can be under half the real one."]}, "run_times": {"relaxation_and_ground_state": ["The learned potential PET-OMat, first guess at the structure, which DFT may not use (15 atoms): 7 s on 4 vCPUs (Intel Xeon).", "r²SCAN+rVV10 single point, 3 runs (15 atoms): from 55 s (36 k-points) to 2.3 min (18 k-points, spin-polarised) on 4 vCPUs (Intel Xeon), summing to 4.3 min.", "r²SCAN+rVV10 single point (15 atoms, 144 k-points): 48 s on 16 vCPUs (Intel Xeon).", "r²SCAN+rVV10 relaxation (15 atoms, 4×4×4 k-mesh, 5 steps): 92 s on 16 vCPUs (Intel Xeon).", "r²SCAN+rVV10 single point with band energies (15 atoms, 4×4×4 k-mesh, bands at 38 k-points): 27 s on 16 vCPUs (Intel Xeon).", "r²SCAN+rVV10 single point with band energies (15 atoms, 4×4×4 k-mesh, bands at 3 k-points): 55 s on 4 vCPUs (Intel Xeon).", "r²SCAN+rVV10+SOC single point with band energies, 2 runs (15 atoms, 36 k-points): 99 s (bands at 8 k-points) and 7.0 min (with a search for the band edges over many further k-points) on 16 vCPUs (Intel Xeon).", "Together these used 3.4 vCPU-hours."]}}